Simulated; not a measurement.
{"formula": "BaPd5", "space_group": "P6/mmm", "property": "plasma frequency and Fermi velocity", "method": {"name": "r²SCAN", "program": "The DFT code and BoltzTraP2 26.3.1", "known_error": "In our tests on 28 metals, its plasma frequencies missed the measured ones by 13% in the median and were mostly too high, most of all in the magnets Fe and FeSn, at 1.7 and 2.6 times the measured."}, "notes": ["BoltzTraP2 interpolated the bands from 152 irreducible k-points. The sums over the Fermi surface are at 300 K, without spin–orbit coupling. The plasma frequency is Drude's, unscreened. All electrons are taken to have one mean free path λ, which isn't calculated. Correlations that make electrons heavier are left out."], "values": {"plasma_frequency_eV": 4.05, "rms_fermi_velocity_1e5_m_per_s": 3.67, "resistivity_times_mean_free_path_1e-16_ohm_m2": 11.7, "lowest_plasma_frequency_eV": 3.65, "highest_plasma_frequency_eV": 4.75, "resistivity_times_mean_free_path_along_best_axis_1e-16_ohm_m2": 8.21, "resistivity_times_mean_free_path_along_worst_axis_1e-16_ohm_m2": 14.9}, "structure": {"cell": {"a": 5.546, "c": 4.354}, "sites": [["Ba", "1a", 0, 0, 0], ["Pd", "2c", "1/3", "2/3", 0], ["Pd", "3g", 0.5, 0, 0.5]], "relaxed_in": "r²SCAN", "starting_structure": "a calculated one from the Materials Project"}, "ground_state": {"method": "r²SCAN", "program": "dft", "energy_above_hull_meV_per_atom": 0, "magnetic_order": "none"}, "notes_on_the_results": {"notes": ["The plasma frequency is 3.65 eV in the ab plane and 4.75 along c, with a root mean square of 4.05.", "The resistivity times λ is 14.9 × 10⁻¹⁶ Ω m² in the ab plane and 8.21 along c, with a harmonic mean of 11.7."]}, "run_times": {"this_property": ["r²SCAN single point with band energies, 2 runs (6 atoms, 441 k-points): 6 s (bands at 72 k-points) and 8 s (bands at 152 k-points) on 4 vCPUs (AMD EPYC).", "r²SCAN single point with band energies (6 atoms, 441 k-points, bands at 320 k-points): 5 s on 16 vCPUs (AMD EPYC).", "BoltzTraP2, band interpolation and Boltzmann transport, 2 runs (6 atoms, 5 bands): 6 s (72 irreducible k-points) and 7 s (152 irreducible k-points) on 4 vCPUs (AMD EPYC).", "Together these used 3.1 vCPU-minutes."]}}